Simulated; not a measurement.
{"formula": "Ba3Fe2TiO9", "space_group": "P6_3mc", "property": "magnetocrystalline anisotropy and orbital moments", "method": {"name": "r²SCAN with spin–orbit coupling, in the projected form, by second variation", "program": "dft", "known_error": "On insulators with first-row d³ or high-spin d⁵ ions in our tests, it missed the measured anisotropy by up to 0.35 meV per magnetic atom. On eight of those in the DFT code, second variation missed by up to 0.13 meV, which was half of that crystal's measured value, and gave the wrong sign for one with a tiny anisotropy. r²SCAN has no unique form for spins that can tilt. On 60 random magnets with small cells, in the DFT code but with older PAW data and coarser k-meshes, the spin–orbit part in its multicollinear form, which we trust less, differed from the projected form's by a median of 21%, and had the other sign for 6. In the projected form, second variation came within 10% of self-consistent runs for 56 of the 58 of those that had both."}, "notes": ["These values belong to the calculated collinear order, which may well not be the real one, and another order would have others.", "The anisotropy is for 0 K, and includes the dipolar energy. We haven't tested the orbital moments against measurements.", "The remaining notes are on the crystal's structure and ground state.", "In our tests on oxides, the gap in r²SCAN with a U missed measured ones by 0.5 eV on average, and was about as often too wide as too narrow.", "r²SCAN+U can choose the wrong magnetic order, or give one to a crystal that really has none."], "caution": "Some of these results are doubtful; see the notes after them.", "values": {"anisotropy_constant_MJ_per_m3": -0.12, "anisotropy_energy_meV_per_magnetic_atom": -0.075, "easy_plane_at_right_angles_to": "c", "direction_is_clear_of_the_known_error": false, "orbital_moments_μB": {"spins along c": {"Fe1": 0.016, "Fe2": 0.01, "O2": 0.003, "O3": 0.002}, "spins along a": {"Fe1": 0.017, "Fe2": 0.008, "O2": 0.002, "O3": 0.002}}}, "structure": {"cell": {"a": 5.699, "c": 13.914}, "sites": [["Ba", "2a", 0, 0, 0], ["Ba", "2b", "1/3", "2/3", 0.1519], ["Ba", "2b", "1/3", "2/3", 0.8338], ["Fe", "2a", 0, 0, 0.247], ["Fe", "2b", "1/3", "2/3", 0.5906], ["Ti", "2b", "1/3", "2/3", 0.3972], ["O", "6c", 0.1672, 0.8328, 0.3314], ["O", "6c", 0.1723, 0.8277, 0.6662], ["O", "6c", 0.48, 0.52, 0.5038]], "relaxed_in": "r²SCAN+U (U = 2.5 eV on Fe and 1.4 eV on Ti)", "starting_structure": "a calculated one from the Materials Project"}, "ground_state": {"method": "r²SCAN+U", "program": "dft", "energy_above_hull_meV_per_atom": 10, "magnetic_order": "antiferromagnetic"}, "notes_on_the_results": {"notes": ["In the calculated order, spins are parallel out to 5.70 Å, and opposed in all of the Fe1–Fe2 pairs at 5.80 Å and in none at 6.93 Å. An element's sites are numbered as they come in the structure. The real crystal's pattern can be another.", "Spin–orbit coupling is added to the collinear state by second variation. In r²SCAN the spin moments within atomic spheres are Fe1 ±3.81, Fe2 ±2.58, Ti ±0.04, O1 ±0.10, O2 ±0.16, O3 ±0.04 μB. This calculation leaves out the U, so its moments and gap differ from the ground state's. Without spin–orbit coupling, and on a rough k-mesh, the gap is about 1.1 eV.", "The spins come out lying in the plane at right angles to c. Along c they cost 0.075 meV per magnetic atom more, so K = −0.124 MJ/m³. In our tests on insulators semilocal functionals have missed by as much as this K, so which direction is easiest is in some doubt.", "In meV per magnetic atom, the energy along a less that along c is made of −0.014 from spin–orbit coupling in second variation and −0.062 from the dipolar fields between the atoms (without a sample's shape). Half the change in each element's spin–orbit energy is Ba −0.007, Fe −0.008, Ti −0.003, O +0.004. That splits what two elements cause together equally between them, and would add up to the first part if second order were exact.", "Orbital moments are means over a site's atoms, projected on orthogonalised (Löwdin) atomic orbitals, in second variation, and positive where parallel to the atom's spin.", "The dipolar part is summed over the spin density of the run without spin–orbit coupling. It leaves out each atom's field on itself, taking an atom to be all the points that lie nearest to it.", "In its projected form, r²SCAN sees the spin density only along the direction that is being tested, so a tilt of the spins away from that direction has no exchange field.", "The finest k-mesh has 400 points, with a smearing of 0.05 eV. The directions are compared by their free energies at that smearing. The PAW data and the cutoff, of 594 eV, are the defaults of the DFT code."]}, "run_times": {"this_property": ["r²SCAN single point (30 atoms, 50 k-points, spin-polarised): 58 s on 8 vCPUs (Intel Xeon).", "NumPy and SciPy, dipolar sum over the spin density: 55 s on 8 vCPUs (Intel Xeon).", "r²SCAN single point with force-theorem magnetic anisotropy, continued from the converged state, 2 runs (30 atoms, 50 k-points, spin-polarised): 1.9 min and 7.3 min (400-point k-mesh for the non-self-consistent bands) on 8 vCPUs (Intel Xeon).", "Together these used 89 vCPU-minutes."]}}